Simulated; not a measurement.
{"formula": "SrCuTeF", "space_group": "P4/nmm", "property": "point defect", "of": {"defect": "F vacancy"}, "method": {"name": "HSE06 supercell at one k-point, with the atoms held where r²SCAN left them after a search in PBEsol, and corrected for its size", "program": "VASP 6.6.1, with our DFT code for the band gap and the permittivities, and pydefect 0.10.1 for the correction", "known_error": "Seven anion vacancies' levels were 0.5 eV from measured ones on average."}, "notes": ["Charges from +1 to −1 were calculated, in a supercell of 48 atoms whose images lie 9.5 Å apart. There, at one mean-value k-point, away from Γ, VASP relaxed six defect structures with PBEsol, and then, with r²SCAN, the best at each charge that the defect held. A relaxation stops, often at its first step in the second functional, once it is predicted to gain under 4 meV more in the first or 8 meV in the second, and that gain is counted. One that runs out of steps may have up to 50 meV left. The size correction (after Kumagai and Oba) uses a static permittivity of 12.1 to 13.1 by axis.", "The remaining notes are on the crystal's structure and ground state.", "r²SCAN puts Cu's and Ag's filled d levels too high, so such a compound's gap is typically 0.6 to 1.1 eV too narrow, and can close.", "With spin–orbit coupling a gap in r²SCAN is usually too narrow, so it needn't be nearer the real one than the gap without."], "caution": "Some of these results are doubtful; see the notes after them.", "values": {"host_band_gap_eV": 2.54, "stable_charges": [1, 0, -1], "transition_levels": [{"charges": "+1/0", "above_valence_band_eV": 1.2, "below_conduction_band_eV": 1.34}, {"charges": "0/-1", "above_valence_band_eV": 2.33, "below_conduction_band_eV": 0.21}]}, "structure": {"origin_choice": 2, "cell": {"a": 4.24, "c": 9.206}, "sites": [["Sr", "2c", 0.25, 0.25, 0.3542], ["Cu", "2a", 0.75, 0.25, 0], ["Te", "2c", 0.25, 0.25, 0.8262], ["F", "2b", 0.75, 0.25, 0.5]], "relaxed_in": "r²SCAN", "starting_structure": "a calculated one from the Materials Project"}, "ground_state": {"method": "r²SCAN", "program": "our DFT code", "energy_above_hull_meV_per_atom": 11, "magnetic_order": "none"}, "notes_on_the_results": {"notes": ["VASP then ran HSE06 on three of the defect's structures and on the perfect cell, with the atoms held. Those are the states that were stable in r²SCAN or might become so, and the hybrid hasn't tested any other charge. The valence-band top is the perfect cell's highest level, moved by r²SCAN's step from its k-point to the true top, and the gap of 2.5 eV is HSE06's by our DFT code. These values leave out spin–orbit coupling, which narrows the ground state's gap by 0.15 eV.", "As the Fermi level rises through the gap, the defect's charge goes from +1 to 0, then −1. (+1/0) lies 1.20 eV above the valence-band top and 1.34 eV below the conduction-band bottom. (0/−1) lies 2.33 eV above the valence-band top and 0.21 eV below the conduction-band bottom.", "Counting from the valence-band top, the study from r²SCAN's energies, in the same gap, has (+1/0) at 1.17 eV; (0/−1) at 2.36 eV.", "At a charge of +1, its 4 nearest Sr (at first 2.51 Å away) move about 0.2 Å outwards, and its 4 nearest F (at first 3.00 Å away) move about 0.1 Å inwards. At a charge of 0, with one unpaired electron and 64% of the atoms' spin on four Sr, its 4 nearest Sr (at first 2.51 Å away) move about 0.05 Å outwards, and its 4 nearest F (at first 3.00 Å away) move about 0.05 Å outwards. At a charge of −1, its 4 nearest Sr (at first 2.51 Å away) move by under 0.05 Å on average, and its 4 nearest F (at first 3.00 Å away) move about 0.1 Å outwards.", "HSE06 often makes so wide a gap too narrow, by a few tenths of an eV or, in the widest, by over 2 eV, so levels may lie further from one edge or both than is given, and one just inside the true gap may be missed."]}, "run_times": {"this_property": ["Our DFT code, r²SCAN single point (8 atoms, 64 k-points): 6 s on 4 vCPUs (AMD EPYC).", "Our DFT code, HSE06 single point (8 atoms, 64 k-points): 17 s on 16 vCPUs (AMD EPYC).", "Our DFT code, r²SCAN single point with band energies (8 atoms, 128 k-points, bands at 4 k-points): 9 s on 4 vCPUs (AMD EPYC).", "Our DFT code, r²SCAN DFPT Γ-point phonons, permittivity and Born charges with their ground state (8 atoms, 100 k-points, further k-points of its own for the field's response): 28 s on 16 vCPUs (AMD EPYC).", "pydefect, finite-size charge corrections, 7 runs: 2 to 3 s each on 4 vCPUs, summing to 15 s.", "Its runs, timed or not, include those on the perfect crystal, and the semilocal search for the defect's structures."]}}